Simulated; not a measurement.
{"formula": "CoNi2", "space_group": "Cmcm", "property": "Bader charges", "method": {"name": "r²SCAN, with Bader's analysis of the density", "program": "our DFT code", "known_error": "In our tests on over 100 crystals, our DFT code's and VASP's mean charges of an element differed by 0.01 e in the median, and by about 0.3 e at most, in perchlorates, where our DFT code's match a calculation with all the electrons."}, "notes": ["A Bader charge is not an oxidation state: in a salt it's usually smaller, and in an alloy it also counts how the atoms share the space.", "Our own script averages the atoms' charges, and gives any maximum of the density on a bond between two like atoms of a non-metal or metalloid to those atoms.", "Electrons between the atoms, as in an electride, count as an atom's unless the density has a maximum there.", "The remaining notes are on the crystal's structure and ground state.", "r²SCAN puts the magnetic metals Cr, Fe and Co too low in energy beside many of their compounds, so one that has been made can seem unstable, most of all where that element is among its competing phases.", "r²SCAN can give a metal moments that are too large, or that the real one lacks, and can choose the wrong order."], "values": {"mean_charges_e": {"Co": 0.18, "Ni": -0.09}, "mean_basin_volumes_Å3": {"Co": 10.3, "Ni": 10.7}}, "structure": {"cell": {"a": 3.552, "b": 10.348, "c": 3.459}, "sites": [["Co", "4c", 0, 0.0818, 0.25], ["Ni", "4c", 0, 0.4181, 0.25], ["Ni", "4c", 0, 0.7492, 0.25]], "relaxed_in": "r²SCAN", "starting_structure": "a calculated one from the Alexandria database"}, "ground_state": {"method": "r²SCAN", "program": "our DFT code", "energy_above_hull_meV_per_atom": 14, "magnetic_order": "ferromagnetic"}, "notes_on_the_results": {"notes": ["The remaining notes are on the crystal's structure and ground state.", "Another structure of this formula, one from Alexandria in space group Immm, lies 9 meV per atom below the crystal."]}, "run_times": {"this_property": ["Our DFT code, r²SCAN single point with Bader charges (6 atoms, 1,350 k-points, spin-polarised): 1.9 min on 4 vCPUs (AMD EPYC)."]}}